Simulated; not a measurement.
{"formula": "CaScS2F", "space_group": "P4/nmm", "property": "lattice thermal conductivity", "of": {"temperature_K": 600}, "method": {"name": "the phonons' Boltzmann equation with three-phonon, four-phonon and isotope scattering, and wave-like tunnelling between branches, on forces from r²SCAN", "program": "The DFT code, phono3py 4.13 and FourPhonon 1.3, with our own scripts for the force constants", "known_error": "In our test of r²SCAN near 300 K on 7 crystals with such strongly damped phonons, it was typically a factor of 1.4 from the measured value, and mostly too low."}, "notes": ["The crystal is taken as perfectly ordered, and any mixing of its elements on one kind of site, as in a solid solution, would usually lower the conductivity, and greatly if their masses differ widely.", "The conductivity is a mean over directions, for the perfect lattice as it is at 0 K, whether or not that survives to this temperature.", "The force constants were fitted to the forces in 82 randomly displaced supercells, with Born charges found by perturbation theory with r²SCAN.", "The strongest bonds set the cubic forces' share, which says little of a loosely held atom.", "The carriers' medians are weighted by the heat that each mode carries, and that of the free path needn't be the product of the other two. These medians follow whichever modes still carry the heat, so more scattering can raise them.", "The carriers' speed along a direction is only its part that way, and the figures that name no direction are of the mean.", "Branches are counted from the lowest at each wavevector.", "The phonons' mesh has 1,125 wavevectors, and a listed mode's share of the heat is that of all its equivalent wavevectors together. The modes nearest Γ also stand for the longer waves that the mesh misses, so their shares, and those of the lowest frequencies, depend on the mesh. The four-phonon rates are sampled at random, so the lifetime and share of a mode that is scattered mostly that way can be far off.", "Tunnelling between branches is in the conductivity, and is left out of the shares of the heat and of the medians.", "An element's sites are numbered in the order in which the structure lists them.", "Wavevectors q are in the reciprocal axes of the conventional cell."], "caution": "Some of these results are doubtful; see the notes after them.", "values": {"conductivity_W_per_m_K": 3.3, "conductivity_by_axis_W_per_m_K": {"a": 4.0, "b": 4.0, "c": 1.9}, "isotopically_pure_conductivity_W_per_m_K": 3.3, "conductivity_in_100_nm_grains_W_per_m_K": 2.8, "conductivity_by_axis_within_one_100_nm_grain_W_per_m_K": {"a": 3.5, "b": 3.5, "c": 1.5}, "frequency_below_which_heat_is_carried_in_100_nm_grains_cm-1": {"50%": 109, "90%": 245}, "percent_of_heat_by_the_lowest_three_branches_in_100_nm_grains": 44, "lattice_thermal_diffusivity_mm2_per_s": 1.5, "isochoric_heat_capacity_MJ_per_m3_K": 2.17, "heat_carriers": {"median_free_path_nm": 6.6, "median_speed_km_per_s": 3.2, "median_lifetime_ps": 1.9, "percent_of_heat_capacity_that_carries_half_the_heat": 2.7}, "heat_carriers_along_the_best_direction": {"median_speed_km_per_s": 2.5, "median_lifetime_ps": 1.7, "percent_of_heat_capacity_that_carries_half_the_heat": 2.2}, "heat_carriers_along_the_worst_direction": {"median_speed_km_per_s": 2.6, "median_lifetime_ps": 5.6, "percent_of_heat_capacity_that_carries_half_the_heat": 0.22}, "frequency_below_which_heat_is_carried_cm-1": {"50%": 96, "90%": 231}, "percent_of_heat_by_frequency_cm-1": {"0 to 50": 27, "50 to 100": 27, "100 to 150": 21, "150 to 200": 13, "200 to 250": 5, "250 to 300": 4, "over 300": 4}, "percent_of_heat_by_branch": {"1": 18, "2": 17, "3": 15, "4": 8, "5": 5, "6": 4, "7 to 30": 33}, "modes_that_carry_the_most_heat": [{"branch": 3, "at": "q = (1/15, 0, 0)", "equivalent_wavevectors": 4, "frequency_cm-1": 41, "speed_km_per_s": 6.8, "lifetime_ps": 14, "percent_of_heat": 3.6}, {"branch": 3, "at": "q = (1/15, 0, 1/5)", "equivalent_wavevectors": 8, "frequency_cm-1": 49, "speed_km_per_s": 6.2, "lifetime_ps": 8.8, "percent_of_heat": 3.0}, {"branch": 3, "at": "q = (0, 0, 1/5)", "equivalent_wavevectors": 2, "frequency_cm-1": 33, "speed_km_per_s": 6.4, "lifetime_ps": 23, "percent_of_heat": 2.0}, {"branch": 2, "at": "q = (1/15, 1/15, 1/5)", "equivalent_wavevectors": 8, "frequency_cm-1": 38, "speed_km_per_s": 3.9, "lifetime_ps": 16, "percent_of_heat": 1.9}, {"branch": 2, "at": "q = (1/15, 0, 1/5)", "equivalent_wavevectors": 8, "frequency_cm-1": 29, "speed_km_per_s": 3.9, "lifetime_ps": 14, "percent_of_heat": 1.8}, {"branch": 1, "at": "q = (1/15, 0, 0)", "equivalent_wavevectors": 4, "frequency_cm-1": 17, "speed_km_per_s": 3.2, "lifetime_ps": 29, "percent_of_heat": 1.6}, {"branch": 2, "at": "q = (1/15, 1/15, 0)", "equivalent_wavevectors": 4, "frequency_cm-1": 35, "speed_km_per_s": 4.1, "lifetime_ps": 19, "percent_of_heat": 1.4}, {"branch": 4, "at": "q = (1/15, 1/15, 1/5)", "equivalent_wavevectors": 8, "frequency_cm-1": 61, "speed_km_per_s": 5.8, "lifetime_ps": 4.4, "percent_of_heat": 1.1}], "heat_capacity_weighted_anharmonic_linewidth_percent_of_frequency": 4.3, "cubic_forces_at_classical_thermal_displacements_percent_of_harmonic": 27, "four_phonon_percent_of_heat_carrying_phonons_scattering": 17, "tunnelling_percent_of_conductivity": 11}, "structure": {"origin_choice": 2, "cell": {"a": 3.747, "c": 13.193}, "sites": [["Ca", "2c", 0.25, 0.25, 0.1031], ["Sc", "2c", 0.25, 0.25, 0.6191], ["S", "2c", 0.25, 0.25, 0.4098], ["S", "2c", 0.25, 0.25, 0.7957], ["F", "2a", 0.75, 0.25, 0]], "relaxed_in": "r²SCAN", "starting_structure": "a calculated one from the Alexandria database"}, "ground_state": {"method": "r²SCAN", "program": "dft", "energy_above_hull_meV_per_atom": 70, "magnetic_order": "none"}, "notes_on_the_results": {"notes": ["The conductivity would be 22% higher without four-phonon scattering, and 1% lower in the relaxation-time approximation.", "Our own correction for the longest sound waves, which phono3py's mesh samples poorly, gives 7% of the conductivity.", "The grains' walls are taken to scatter every phonon. The conductivity in grains includes 0.36 W/(m K) of tunnelling, which was calculated again with the walls' scattering added to the modes' widths. The values by axis within one grain include tunnelling.", "Tunnelling isn't calculated again for the mean values without four-phonon scattering and with one isotope of each element, but is held at 0.36 W/(m K).", "By the fitted force constants, the lowest optical mode at Γ is 48 cm⁻¹, moving the atoms mostly perpendicular to c, with 36% of its kinetic energy on Sc, 28% on S (18% on S1 and 11% on S2), 24% on Ca and 11% on F; and the lowest mode of the waves that double the cell, at Z, is 33 cm⁻¹, moving the atoms mostly perpendicular to c, with 61% of its kinetic energy on Sc and 39% on S (37% on S1). Under 40 cm⁻¹ the fit can be off by tens of cm⁻¹, and can hide a weak instability. A mode can be low because its atoms are heavy, so these shares needn't show which atom is held most loosely.", "At 600 K its phonons are strongly damped. Heat then also shifts their frequencies, which is left out, and can change the value by a third or more.", "A separate calculation of its harmonic spectrum, by frozen waves, found no imaginary mode at its own wavevectors.", "The remaining notes are on the crystal's structure and ground state.", "In r²SCAN, a gap as narrow as this crystal's is often half the real one, or less."]}, "run_times": {"this_property": ["Drawing of randomly displaced supercells: 1 s on 4 vCPUs (AMD EPYC).", "r²SCAN single point, 86 runs: from 9 s (30 atoms, 30 k-points) to 60 s (50 atoms, 48 k-points) on 16 vCPUs, summing to 34 min.", "r²SCAN DFPT permittivity and Born charges with their ground state (10 atoms, 196 k-points, further k-points of its own for the field's response): 32 s on 16 vCPUs (Intel Xeon).", "phono3py and FourPhonon, phonon Boltzmann transport with three-phonon scattering and randomly sampled four-phonon processes, after a fit of force constants to given forces (10 atoms, 1,125 three-phonon q-points): 3.5 min on 16 vCPUs (AMD EPYC).", "Together these used 10 vCPU-hours."]}}